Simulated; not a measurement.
{"formula": "LiCa2IO6", "space_group": "P2_1/c", "property": "relaxed structure and formation energy", "method": {"name": "r²SCAN", "program": "dft", "known_error": "On oxides and halides in our tests, it missed measured formation enthalpies by 0.07 eV per atom and volumes by 1% on average. Its competing phases and elements may have used any of our builds. Put on one zero, their energies agreed within 0.13 meV per atom in nine of ten, but about one magnetic run in fifty ended in another state."}, "notes": ["A learned potential took the relaxation's first steps, and DFT finished it. No distortion of lower symmetry was looked for, except any that an order of spins or orbitals brings, so the crystal may be unstable against one.", "The values with spin–orbit coupling rest on a further run, with no atom moved. All the others leave it out.", "The hull is built from a list of measured and predicted phases of these elements, in the same method. Most of those were relaxed by a learned potential and then loosely by DFT, which in a few left the potential's cell as it was.", "A label such as O1 counts that element's sites, in the structure's order.", "The formation energy is relative to bcc Li, fcc Ca, solid I₂ and O₂ molecules.", "The gap in r²SCAN is typically 20 to 30% too narrow, by our tests."], "structure": {"cell": {"a": 5.436, "b": 5.614, "c": 9.365, "beta": 124.93}, "sites": [["Li", "2a", 0, 0, 0], ["Ca", "4e", 0.2346, 0.0556, 0.7477], ["I", "2d", 0.5, 0, 0.5], ["O", "4e", 0.1767, 0.1861, 0.4574], ["O", "4e", 0.268, 0.7234, 0.4489], ["O", "4e", 0.3559, 0.0318, 0.2648]], "relaxed_in": "r²SCAN", "before_relaxation": {"source": "a guess, made by putting other elements into another crystal's structure, and relaxing or resizing it with learned potentials", "space_group": "P2_1/c", "cell": {"a": 5.436, "b": 5.614, "c": 9.399, "beta": 124.74}, "sites": [["Li", "2a", 0, 0, 0], ["Ca", "4e", 0.2349, 0.0541, 0.7481], ["I", "2d", 0.5, 0, 0.5], ["O", "4e", 0.1735, 0.1869, 0.4566], ["O", "4e", 0.2684, 0.7208, 0.4498], ["O", "4e", 0.3549, 0.0305, 0.2639]]}}, "values": {"formation_energy_eV_per_atom": -2.017, "energy_above_hull_meV_per_atom": 0, "cohesive_energy_eV_per_atom": 4.42, "band_gap_eV": 3.85, "gap_is_direct": false, "least_direct_gap_eV": 4.03, "density_g_per_cm3": 4.39, "volume_Å3_per_atom": 11.72, "magnetic_order": "none", "formation_energy_with_spin_orbit_eV_per_atom": -2.008, "band_gap_with_spin_orbit_eV": 3.86, "least_direct_gap_with_spin_orbit_eV": 4.04, "dimensions_of_bonding": 3, "is_polar": false, "nearest_neighbours_Å": {"I–O": 1.88, "Li–O": 2.11, "Ca–O": 2.35}, "neighbours": {"Li": "6 O (2 at 2.11, 2 at 2.15 and 2 at 2.17 Å) [LiO₆ octahedron, angles 87 to 93°]", "Ca": "8 O at 2.35 to 2.73 Å [1 more O at 3.18 Å]", "I": "6 O at 1.88 Å [IO₆ octahedron]", "O1": "1 I at 1.88 Å, 1 Li at 2.15 Å and 3 Ca (1 at 2.37, 1 at 2.60 and 1 at 2.66 Å)", "O2": "1 I at 1.88 Å, 1 Li at 2.17 Å and 3 Ca (1 at 2.38, 1 at 2.58 and 1 at 2.73 Å)", "O3": "1 I at 1.88 Å, 1 Li at 2.11 Å and 2 Ca at 2.35 and 2.39 Å"}, "shortest_distances_of_other_pairs_Å": {"Li–Ca": 3.14, "Ca–Ca": 3.81}, "lowest_mixture_of_other_formulas": [{"formula": "Ca5I2O12", "space_group": "P2_1/c", "share_of_atoms": 0.76, "formation_energy_eV_per_atom": -2.1, "structure_is_by_analogy": true}, {"formula": "Li5IO6", "space_group": "P3_112", "share_of_atoms": 0.24, "formation_energy_eV_per_atom": -1.684, "structure_is_from": "the Materials Project"}], "energy_above_that_mixture_meV_per_atom": -17}, "notes_on_the_results": {"notes": ["Through its 6 O, Li shares faces with 2 Ca, edges with 4 Ca, and corners with 2 Ca and 6 I. Through its 8 O, Ca shares faces with 1 Li and 1 I, edges with 2 Li, 4 Ca and 2 I, and corners with 1 Li, 6 Ca and 1 I. Through its 6 O, I shares faces with 2 Ca, edges with 4 Ca, and corners with 6 Li and 2 Ca.", "Another structure of this formula, one from Alexandria in space group R-3, lies 22 meV per atom above the crystal.", "The relaxed crystal is itself among the listed phases, one built by analogy with a form of NaCa₂IO₆.", "No moments survive from a start with parallel spins.", "The band gap is indirect, from the zone-boundary point k = (0.5, 0, 0) to Γ. The least direct gap lies at Γ. Here k is in the reciprocal axes of the conventional cell."]}, "run_times": {"relaxation_and_ground_state": ["The learned potential PET-MAD, first guess at the structure, which DFT may not use (20 atoms): 12 s on 4 vCPUs (AMD EPYC).", "r²SCAN single point, 2 runs (20 atoms): 13 s (24 k-points) and 18 s (36 k-points, spin-polarised) on 4 vCPUs (Intel Xeon).", "r²SCAN single point (20 atoms, 168 k-points): 5 s on 16 vCPUs (AMD EPYC).", "r²SCAN relaxation (20 atoms, 36 k-points, 5 steps): 7 s on 16 vCPUs (AMD EPYC).", "r²SCAN single point with band energies (20 atoms, 36 k-points, bands at 99 k-points): 10 s on 16 vCPUs (AMD EPYC).", "r²SCAN single point with band energies, 2 runs (20 atoms, 36 k-points): 17 s (bands at 10 k-points) and 19 s (bands at 26 k-points) on 4 vCPUs (Intel Xeon).", "r²SCAN+SOC single point with band energies (20 atoms, 24 k-points, bands at 13 k-points): 10 s on 16 vCPUs (AMD EPYC).", "Together these used 14 vCPU-minutes."]}}